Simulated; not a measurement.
{"step": "SiCH3* + H* → CH4* + Si*", "face": "ZrSi₂(021)", "about": "Part of a network of reactions for the thermal atomic layer deposition of ZrSi2 on itself. The slab was cut from the crystal at rev-vdW-DF2's lattice (a = 3.698, b = 14.789, c = 3.674 Å), and is 8.9 Å thick, with its lowest 56% of atoms held and Si outermost. In rev-vdW-DF2 it had the lowest surface energy, by only 2.8%, of 36 endings of 9 low-index faces that aren't polar, each in its smallest cell, at chemical potentials midway between those of the film's equilibria with its two neighbouring solids. In rev-vdW-DF2's tests of this slab with Cl, CO and an adatom, a finer k-mesh than the energies' moved an energy of adsorption by up to 0.02 eV (1.3%), a wider cell (where the site was the same) by 0.03 eV (2.3%), and more held layers by 0.10 eV (7.1%), where the percentages are of those energies' mean size. By rev-vdW-DF2's static energies this ending would take up more Si even at the film's Si-poor limit, so a lone fragment here binds to a face that would probably be partly covered.", "method": "Plane-wave PAW DFT in our DFT code. rev-vdW-DF2 made the structures and vibrations, from starts that learned potentials proposed, and r²SCAN+rVV10, optB88-vdW and RPBE are single points on those structures. optB88-vdW is close kin to rev-vdW-DF2, so their agreement shows little, and RPBE has no dispersion, so it binds large fragments too weakly. A star marks what is adsorbed. Each fragment is alone in its cell on a clean face, where a film that grows is crowded and rough. Energies are electronic, with no zero-point energy unless they say so. The slab is Zr18Si36, with its lowest 30 atoms held, in a cell of 0.92 nm² by 25 Å, with a dipole correction. Its k-mesh is 2×2 shifted for structures and 3×3 for energies, which are extrapolated from a Gaussian smearing of 0.2 eV. Each energy had a search for lower electronic states. rev-vdW-DF2's also tested for a magnet, and the other methods have spin only where it found one. Wavenumbers are with the slab held still, so by the reduced mass the stretch of a bond to one of its atoms is too low, by up to about half where that atom is much the lighter. Reactants and products are each at their lowest found, and apart, from runs that aren't among those timed here. Atoms count as bonded within 1.22 times the sum of their covalent radii plus 0.1 Å, and hollows of different stacking aren't told apart.", "search": "The learned potential PET-MAD began 18 scans and 40 guesses with the bonds half made, and refined the lowest, which it also tried at 24 other places. Another learned potential climbed from 32 copies of the lowest tops. DFT tried 3 of the lowest paths, and a lower one may exist. Moves between sites and conformers are taken to be faster than the step. One calculator jumped between all these structures, which is the likely cause of any warning on its trajectory's energy.", "known_errors": ["Against 15 barriers of small molecules on Ru, Rh, Ir and NiAl, derived from measurements (three are those of functionals that match molecular beams, one of them RPBE), the mean absolute error was 0.41 eV (46% of the mean size) in rev-vdW-DF2, 0.50 (55%) in r²SCAN+rVV10, 0.35 (39%) in optB88-vdW and 0.16 (18%) in RPBE. On average rev-vdW-DF2 put the 7 from the gas 0.56 eV (77%) too low, the 5 splittings on the surface 0.29 eV (31%) too low and the 3 recombinations 0.28 eV (22%) too high. In rev-vdW-DF2, 29 differences between them of over 0.2 eV (0.87 on average) were 58% off, and 86% had the right sign. So rev-vdW-DF2 missed our pass mark (0.2 eV and 25%, with differences under 50% off and 85% right in sign). RPBE met it. Trends between faces are barely tested. No measured case had a halogen, a precursor or a large ligand, or was on Mo or a silicide.", "A random 162 steps were searched again on PET-MAD alone, about three times as hard and from another seed. In rev-vdW-DF2 its top was over 0.1 eV lower (about 14% of a typical barrier) in 24, and that much higher in 11. Only 10 of the lower ones were converged saddles that lead to the products, and those were at most 0.5 eV lower.", "As a test of the program alone, VASP made r²SCAN+rVV10 single points on the same structures for 1099 steps of smaller fragments without spin. Its barriers differed from our DFT code's by a mean 0.004 eV (0.6% of their mean size), and by at most 0.03."], "outcome": "The top is a saddle that was converged on DFT's forces, with a negative curvature along its mode. DFT relaxations from its two sides gave the structures before and after it. Those could stop at 0.05 eV/Å, so either may be a shelf and no true minimum.", "top_above_the_reactants_eV": {"rev-vdW-DF2": 2.4, "r²SCAN+rVV10": 2.62, "optB88-vdW": 2.48, "RPBE": 2.4, "range": "0.22 eV, 9% of their mean size (0.22 eV without RPBE)"}, "reaction_energy_eV": {"rev-vdW-DF2": 0.59, "r²SCAN+rVV10": 0.73, "optB88-vdW": 0.49, "RPBE": 0.42, "range": "0.31 eV, 56% of their mean size (0.24 eV without RPBE)", "signs": "agree"}, "rates": {"about": "By transition-state theory, at kT/h over the highest in free energy of the top and the two sides, with no tunnelling, diffusion or count of equivalent paths. Where two fragments meet, a constant is per site, and is to be multiplied by both coverages. The adsorbate's atoms vibrate harmonically on a rigid slab, with imaginary modes and those under 50 cm⁻¹ raised to that, which understates the entropy of what is loosely bound.", "°C": [200, 300, 400], "forward": {"rev-vdW-DF2_zero_point_change_to_the_top_eV": -0.1, "rev-vdW-DF2_prefactor_over_the_top_at_300_°C_per_s": "1.1e+13", "log10_rate_constant_per_s": {"rev-vdW-DF2": [-11.6, -7.3, -4.2], "r²SCAN+rVV10": [-13.9, -9.1, -5.8], "optB88-vdW": [-12.4, -7.9, -4.7], "RPBE": [-11.6, -7.3, -4.2], "range": [2.3, 1.8, 1.6], "range_without_RPBE": [2.3, 1.8, 1.6]}}, "backward": {"rev-vdW-DF2_zero_point_change_to_the_top_eV": -0.16, "rev-vdW-DF2_prefactor_over_the_top_at_300_°C_per_s": "2.0e+10", "log10_rate_constant_per_s": {"rev-vdW-DF2": [-7.2, -4.2, -2.1], "r²SCAN+rVV10": [-8.0, -4.8, -2.6], "optB88-vdW": [-9.1, -5.8, -3.4], "RPBE": [-9.0, -5.7, -3.3], "range": [1.9, 1.6, 1.3], "range_without_RPBE": [1.9, 1.6, 1.3]}}}, "in_rev-vdW-DF2": {"apart": {"SiCH3*": "Si to 3 Si and 2 Zr", "H*": "H to 1 Si and 1 Zr", "CH4*": "no bond to the slab", "Si*": "Si to 2 Si and 2 Zr"}, "along_the_path": {"before": {"eV_against_the_top_on_the_structures_mesh": -1.88, "parting_C1–Si5_Å": 1.89, "forming_C1–H6_Å": 3.62, "bonded": "Si to 3 Si and 2 Zr; H to 1 Si"}, "top": {"eV_against_the_top_on_the_structures_mesh": 0.0, "parting_C1–Si5_Å": 2.2, "forming_C1–H6_Å": 1.43, "bonded": "Si to 3 Si and 2 Zr; H to 1 Si"}, "after": {"eV_against_the_top_on_the_structures_mesh": -1.67, "parting_C1–Si5_Å": 3.96, "forming_C1–H6_Å": 1.1, "bonded": "Si to 3 Si and 3 Zr"}}, "at_the_top": {"bonds_to_the_slab_Å": {"Si5–Si(s)": [2.5, 2.5, 2.69], "Si5–Zr(s)": [2.8, 2.8], "H6–Si(s)": [1.87]}, "own_bonds_Å": {"C1–H2": 1.11, "C1–H3": 1.1, "C1–H4": 1.1, "C1–Si5": 2.2}, "bader_charge_e": -0.17, "bader_charges_e": {"C1": -0.44, "H2": 0.04, "H3": 0.05, "H4": 0.05, "Si5": 0.12, "H6": 0.02}, "work_function_eV": {"clean": 4.95, "with_it": 4.21}, "d_band_centre_of_the_bonded_atoms_when_clean_eV": 1.31, "largest_move_of_a_slab_atom_Å": 0.16, "wavenumbers_cm-1": "1386i 74 101 129 186 245 249 426 432 611 934 1062 1274 1382 1412 2844 2961 3037", "structure_Å": "C1 0.00 0.00 2.55; H2 0.88 -0.61 2.84; H3 -0.86 -0.51 3.01; H4 0.17 0.99 2.99; Si5 0.70 -0.48 0.51; H6 -0.83 0.54 1.51; Si(s) 1.26 -0.85 -2.09; Zr(s) -1.37 -1.30 -1.18; Zr(s) 0.68 1.75 -1.18; Si(s) 2.89 0.22 -0.46; Si(s) 0.88 -2.77 -0.46; Si(s) -1.85 1.24 0.11"}}, "run_times": ["a search for a fragment's poses with the learned potential PET-MAD (59 atoms): 134 s on 16 vCPUs (Intel Xeon).", "a search for a step's saddles with the learned potential PET-MAD (60 atoms): 574 s on 16 vCPUs (Intel Xeon).", "rev-vdW-DF2 search for a saddle and its ends in our DFT code, with the learned potential PET-MAD choosing the steps, 2 runs (60 atoms): 248 to 316 s each on 16 vCPUs (AMD EPYC).", "rev-vdW-DF2 relaxation of a slab in our DFT code (54 atoms): 18 s on 16 vCPUs (AMD EPYC).", "rev-vdW-DF2 single point on a slab in our DFT code, with a search for lower electronic states, 3 runs (54 to 60 atoms): 11 to 116 s each on 16 vCPUs (AMD EPYC).", "r²SCAN+rVV10 single point on a slab in our DFT code, with a search for lower electronic states, 2 runs (54 to 60 atoms): 105 s each on 16 vCPUs (Intel Xeon).", "optB88-vdW single point on a slab in our DFT code, with a search for lower electronic states, 2 runs (54 to 60 atoms): 21 to 50 s each on 16 vCPUs (AMD EPYC, Intel Xeon).", "RPBE single point on a slab in our DFT code, with a search for lower electronic states, 2 runs (54 to 60 atoms): 16 to 44 s each on 16 vCPUs (AMD EPYC, Intel Xeon).", "searches for saddles and their ends with a learned potential, and not DFT (60 atoms): 23 s on one shared H100.", "rev-vdW-DF2 force constants of an adsorbate by finite differences in our DFT code (60 atoms): 1,374 s on 16 vCPUs (Intel Xeon)."]}